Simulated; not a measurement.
{"formula": "VPd5Pt4", "space_group": "C2/m", "property": "magnetic moments under pressure", "method": {"name": "r²SCAN, from cells of slightly less and more volume with the shape and atoms relaxed, at 0 K", "program": "dft", "known_error": "In our tests of r²SCAN on three strongly magnetic metals, the net moment's fall with pressure was within 12% of the measured one in two of them, but three times too small in YFe₂, and in 29 crystals whose d ln m/d ln V was 1 or more, another meta-GGA found no magnetic order in half, and typically differed by a factor of two in the rest."}, "notes": ["The values leave out spin–orbit coupling.", "The remaining notes are on the crystal's structure and ground state.", "r²SCAN can give a metal moments that are too large, or that the real one lacks, and can choose the wrong order."], "values": {"log_moment_slope_with_log_volume": 2.56, "hydrostatic_bulk_modulus_GPa": 217}, "structure": {"cell": {"a": 14.314, "b": 2.757, "c": 7.816, "beta": 105.32}, "sites": [["V", "2a", 0, 0, 0], ["Pd", "2c", 0, 0, 0.5], ["Pd", "4i", 0.1988, 0, 0.6008], ["Pd", "4i", 0.4042, 0, 0.1931], ["Pt", "4i", 0.1986, 0, 0.097], ["Pt", "4i", 0.4016, 0, 0.711]], "relaxed_in": "r²SCAN", "starting_structure": "a calculated one from the Alexandria database"}, "ground_state": {"method": "r²SCAN", "program": "dft", "energy_above_hull_meV_per_atom": 17, "magnetic_order": "antiferromagnetic"}, "notes_on_the_results": {"notes": ["With 2% less and more volume (steps of 0.02 in ln V), and the shape and atoms relaxed, in the same magnetic order, the pressure changes by +4.58 and −4.09 GPa, which is a bulk modulus of 217 GPa. Each 1% of volume changes a by 0.32%, b by 0.33% and c by 0.34%, and the angles too.", "The integral of the spin density's size, which is 0.16 μB per atom, changes by −5.15% when squeezed and by +5.08% when stretched, so d ln m/d ln V is 2.56."]}, "run_times": {"this_property": ["r²SCAN relaxation in a fixed cell, 11 runs (20 atoms, 315 k-points, spin-polarised): from 54 s (2 steps) to 4.3 min (3 steps) on 16 vCPUs, summing to 27 min."]}}